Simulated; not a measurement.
{"material": "amorphous SiO₂/largely crystalline HfO₂ with an oxide layer of 75% Ga and 25% Nd", "family": "dipole layers between amorphous silica and largely crystalline hafnia", "design": {"dopant": "Ga", "codopant": "Nd", "share": 25}, "added_cations_1e14_per_cm2": {"Ga": 5.44, "Nd": 1.81}, "method": "Learned potentials made this structure. NEP89 quenched the two films, and PET-MAD relaxed them, and then, with every mass set to 25 u, melted the middle of the stack at 5000 K, held it at 3200 K for 4.5 ps, cooled it to 1400 K in 9 ps and then to 100 K, and relaxed it. r²SCAN in our DFT code at 500 eV (PAW, Γ point, dipole correction) then relaxed it for up to 12 steps, towards 0.12 eV/Å. Atoms tagged 0 stayed where the potentials put them, and those tagged 2 moved as one body. The undoped stacks' and crystalline oxides' values were calculated beforehand in our DFT code, with the same PAW files. A threshold shift is the vacuum step of a blank, which is the same stack with a layer of HfO₂, less this stack's. The learned potential is poor for open 4f shells, so it melted La in place of Nd, and only the DFT relaxation tells the two apart. There Nd is trivalent, with its 4f electrons held in the core, so their levels are left out of the gap.", "check_against_measurements": "This method missed its check: for six elements, differences between mean shifts were 0.32 V off, where 0.25 was allowed and predicting no change gives 0.44. That supports a large change's direction, and not its size. The other quantities are unchecked. No measured shift was compared for Ga. No measured shift was compared for Nd.", "limits": "There is no silicon channel, gate metal or fixed charge, and the layer was put at the interface by hand. The potentials have no explicit long-range electrostatics. PET-MAD's energies favour large dipoles more than r²SCAN's do, so it probably exaggerates differences between layers. The slab's free faces can set its gap. The melt's height is fixed by an assumed volume for each oxide, which the added thickness mostly repeats.", "note": "This is one small glass. Its step scatters from glass to glass by 0.6 to 1.2 V, depending on the layer, so only the mean of many is a prediction. A state's shares are as our DFT code divides it among the atoms, and another division would give other shares.", "caution": "Some of these results are doubtful; see the notes after them.", "zero_of_the_shifts": "The blank only adds HfO₂ to HfO₂, which should shift nothing, yet its vacuum step lies 0.26 ± 0.05 V from that of the stack with no layer, for an unknown cause. So the zero of these shifts is unsure by about that much, and those from the blank were mostly more negative than the measured ones. This layer's mean shift is negative from the blank and positive from the stack with no layer, so the calculation doesn't show which way it moves a threshold.", "threshold_shift_of_all_cells_V": {"mean": -0.177, "standard_error": 0.075, "cells": 128, "mean_from_the_stack_with_no_layer": 0.088}, "r2SCAN": {"vacuum_step_hafnia_less_silica_eV": -1.56, "slab_gap_eV": 3.877, "highest_filled_state_shares": {"Si": 0.01, "O": 0.95, "Hf": 0.0, "Nd": 0.0, "Ga": 0.04}, "lowest_empty_state_shares": {"Si": 0.04, "O": 0.58, "Hf": 0.1, "Nd": 0.02, "Ga": 0.26}, "threshold_shift_V": -0.134, "largest_force_left_eV_per_angstrom": 0.858, "dopants": {"Ga": {"effective_coordination_number": 4.35, "oxygen_bond_angstrom": 1.889, "share_of_its_oxygens_on_Si": 0.27, "share_of_its_oxygens_on_Hf": 0.73}, "Nd": {"effective_coordination_number": 5.39, "oxygen_bond_angstrom": 2.406, "share_of_its_oxygens_on_Si": 0.42, "share_of_its_oxygens_on_Hf": 0.67}}, "Si_O_Si_bridges": 44, "oxygens_on_one_Si": 8, "O_O_bonds": 0}, "structure_from_the_learned_potentials": {"cell_angstrom": [10.5, 10.5, 29.0], "elements": "Si O O O O O Si O O O O O Si Si O Si O O O Si O O O Si O Si Si Si O O Si Si O Si Si Si O O O Si Si O Si O O Si O O O O O Si O Si O O O O Si O Si O Si O O O O O O O O O O O O O O O Hf Hf O O O O O Hf Hf Hf Hf O O O O O O O Hf O Hf Hf O Hf O Hf Hf O O O O O Hf O O O O O O Hf O O O Hf O O Hf Hf O Hf O O Hf O Hf Hf O Hf O O O O O O Hf Hf O O Nd Nd Ga Ga O O O O Ga O O O Ga O O Ga O Ga", "tags": "11011111001111111000010010000111011000100000100000101010101000101110011111122212122121211121221121222221222111211212211212111112221221221112221111111111111111111111", "positions_angstrom": [[0.532, 1.413, 11.682], [2.306, 4.558, 14.187], [5.498, 1.942, 7.832], [4.978, 7.514, 11.637], [10.485, 2.788, 12.486], [3.427, 8.332, 9.658], [2.644, 6.947, 9.397], [4.631, 5.992, 14.914], [8.62, 5.064, 6.732], [3.021, 6.167, 8.038], [4.544, 1.657, 12.66], [8.308, 3.892, 11.094], [4.756, 8.676, 10.505], [8.841, 3.162, 12.447], [4.341, 4.986, 12.593], [9.015, 5.881, 13.391], [6.046, 5.355, 10.729], [2.45, 4.68, 5.829], [6.457, 4.384, 8.061], [3.416, 8.642, 6.293], [3.221, 0.674, 7.472], [8.197, 5.846, 9.324], [1.993, 8.897, 7.089], [6.089, 3.212, 7.009], [8.471, 6.646, 14.748], [8.752, 9.887, 7.354], [2.376, 6.126, 6.523], [6.188, 8.374, 7.844], [5.011, 3.895, 6.006], [3.929, 1.763, 9.965], [3.959, 4.726, 14.128], [3.746, 1.015, 11.398], [9.232, 0.253, 6.054], [7.676, 5.365, 10.779], [1.182, 5.759, 14.513], [0.744, 7.982, 7.615], [3.233, 3.182, 7.824], [9.786, 8.64, 7.526], [1.097, 7.45, 9.152], [7.53, 5.58, 7.848], [8.826, 3.444, 6.633], [0.48, 1.343, 7.672], [0.002, 1.269, 6.112], [3.533, 9.895, 5.262], [3.243, 5.917, 10.517], [3.462, 3.5, 6.225], [7.404, 2.807, 6.162], [4.726, 8.61, 7.226], [8.807, 0.345, 8.673], [3.287, 2.171, 5.318], [8.675, 9.392, 14.328], [3.953, 1.818, 8.373], [2.141, 1.172, 11.682], [2.821, 0.724, 5.865], [4.613, 3.343, 14.656], [9.991, 2.781, 5.705], [4.493, 10.101, 11.175], [9.069, 2.975, 8.175], [4.658, 5.935, 11.349], [6.768, 6.92, 7.426], [9.789, 1.638, 8.732], [0.836, 6.633, 6.685], [4.411, 1.758, 14.286], [7.237, 9.408, 7.18], [3.28, 9.001, 16.176], [10.451, 1.702, 10.194], [2.886, 1.315, 14.646], [3.229, 7.18, 5.612], [1.272, 0.677, 5.351], [8.235, 6.318, 12.02], [7.991, 1.837, 12.734], [6.02, 8.61, 9.457], [2.774, 7.187, 18.509], [9.028, 5.457, 20.173], [9.227, 1.894, 20.09], [10.013, 5.407, 23.688], [1.956, 5.413, 23.728], [7.524, 3.665, 21.92], [5.175, 0.188, 19.574], [0.808, 0.157, 23.308], [1.332, 3.556, 19.51], [10.05, 3.657, 21.731], [1.957, 8.906, 23.728], [0.13, 6.075, 13.286], [4.758, 5.419, 23.669], [10.031, 0.015, 19.564], [3.388, 8.912, 22.193], [2.24, 5.124, 18.369], [5.526, 5.407, 17.027], [3.582, 9.024, 20.062], [4.759, 1.918, 23.671], [6.327, 0.171, 17.877], [10.05, 7.159, 21.732], [4.799, 7.164, 21.711], [0.843, 8.786, 19.942], [6.312, 1.94, 19.805], [8.641, 5.415, 22.216], [1.976, 7.009, 15.024], [8.64, 1.915, 22.215], [0.808, 7.16, 23.31], [7.526, 7.167, 21.92], [6.049, 0.167, 23.303], [4.758, 8.916, 23.667], [2.206, 9.13, 18.36], [0.81, 3.658, 23.31], [2.27, 0.159, 21.91], [4.798, 3.662, 21.715], [3.594, 5.167, 17.033], [6.068, 8.757, 19.705], [5.499, 7.535, 17.563], [6.05, 3.666, 23.302], [5.628, 8.466, 14.866], [8.488, 6.935, 18.04], [7.198, 5.416, 23.732], [3.71, 2.01, 19.901], [2.272, 3.662, 21.913], [10.013, 8.915, 23.687], [9.588, 9.894, 16.303], [9.121, 1.349, 15.337], [1.96, 1.908, 23.727], [1.332, 0.547, 18.807], [6.05, 7.166, 23.3], [5.446, 3.403, 17.667], [3.86, 10.456, 18.015], [4.603, 7.204, 19.526], [9.093, 5.451, 16.792], [9.11, 0.526, 17.847], [3.39, 1.911, 22.196], [7.201, 1.918, 23.738], [7.522, 0.168, 21.921], [5.237, 3.554, 19.644], [7.198, 8.918, 23.733], [3.388, 5.414, 22.195], [5.208, 9.738, 16.478], [2.27, 7.162, 21.908], [8.64, 8.917, 22.214], [8.725, 8.89, 19.874], [3.506, 5.252, 20.015], [5.863, 5.512, 19.11], [4.797, 0.165, 21.714], [10.018, 1.908, 23.684], [10.048, 0.155, 21.728], [10.017, 7.29, 19.498], [9.895, 3.738, 19.612], [0.833, 0.006, 15.519], [0.306, 5.775, 18.306], [7.374, 2.154, 17.033], [0.88, 2.496, 15.388], [3.738, 7.698, 14.71], [8.932, 0.55, 13.606], [9.221, 3.638, 17.686], [3.154, 8.972, 13.498], [0.182, 8.74, 17.586], [7.638, 8.967, 16.605], [2.34, 9.973, 14.712], [2.093, 3.043, 17.2], [7.303, 4.772, 16.314], [8.714, 4.29, 13.626], [2.271, 2.084, 18.734], [10.389, 0.22, 12.533], [5.408, 0.89, 15.257], [7.257, 8.319, 18.348], [0.221, 5.001, 15.617], [7.411, 8.184, 14.874]]}, "structure_after_r2SCAN": {"cell_angstrom": [10.5, 10.5, 29.0], "elements": "Si O O O O O Si O O O O O Si Si O Si O O O Si O O O Si O Si Si Si O O Si Si O Si Si Si O O O Si Si O Si O O Si O O O O O Si O Si O O O O Si O Si O Si O O O O O O O O O O O O O O O Hf Hf O O O O O Hf Hf Hf Hf O O O O O O O Hf O Hf Hf O Hf O Hf Hf O O O O O Hf O O O O O O Hf O O O Hf O O Hf Hf O Hf O O Hf O Hf Hf O Hf O O O O O O Hf Hf O O Nd Nd Ga Ga O O O O Ga O O O Ga O O Ga O Ga", "tags": "11011111001111111000010010000111011000100000100000101010101000101110011111122212122121211121221121222221222111211212211212111112221221221112221111111111111111111111", "positions_angstrom": [[0.463, 1.425, 11.669], [2.042, 4.485, 14.144], [5.498, 1.942, 7.832], [4.968, 7.522, 11.619], [10.37, 2.79, 12.481], [3.422, 8.304, 9.637], [2.619, 6.931, 9.402], [4.128, 5.894, 15.249], [8.62, 5.064, 6.732], [3.021, 6.167, 8.038], [4.445, 1.632, 12.68], [8.251, 3.911, 11.003], [4.736, 8.675, 10.487], [8.719, 3.165, 12.358], [4.232, 5.179, 12.771], [8.834, 5.877, 13.322], [5.916, 5.27, 10.768], [2.45, 4.68, 5.829], [6.457, 4.384, 8.061], [3.416, 8.642, 6.293], [3.221, 0.674, 7.472], [8.118, 5.881, 9.336], [1.993, 8.897, 7.089], [6.089, 3.212, 7.009], [8.329, 6.722, 14.633], [8.752, 9.887, 7.354], [2.376, 6.126, 6.523], [6.188, 8.374, 7.844], [5.011, 3.895, 6.006], [3.902, 1.754, 9.966], [3.688, 4.701, 14.21], [3.684, 1.002, 11.391], [9.232, 0.253, 6.054], [7.551, 5.357, 10.753], [0.895, 5.677, 14.478], [0.744, 7.982, 7.615], [3.233, 3.182, 7.824], [9.786, 8.64, 7.526], [1.083, 7.445, 9.148], [7.53, 5.58, 7.848], [8.826, 3.444, 6.633], [0.48, 1.343, 7.672], [0.002, 1.269, 6.112], [3.533, 9.895, 5.262], [3.18, 5.913, 10.552], [3.462, 3.5, 6.225], [7.404, 2.807, 6.162], [4.726, 8.61, 7.226], [8.807, 0.345, 8.673], [3.287, 2.171, 5.318], [8.377, 9.36, 14.096], [3.953, 1.818, 8.373], [2.072, 1.172, 11.66], [2.821, 0.724, 5.865], [4.364, 3.311, 14.666], [9.991, 2.781, 5.705], [4.438, 10.088, 11.177], [9.069, 2.975, 8.175], [4.579, 5.952, 11.405], [6.768, 6.92, 7.426], [9.789, 1.638, 8.732], [0.836, 6.633, 6.685], [4.203, 1.726, 14.294], [7.237, 9.408, 7.18], [2.962, 9.017, 16.006], [10.434, 1.747, 10.184], [2.663, 1.271, 14.548], [3.229, 7.18, 5.612], [1.272, 0.677, 5.351], [8.049, 6.335, 11.975], [7.873, 1.822, 12.521], [6.013, 8.631, 9.454], [2.448, 7.172, 18.216], [8.474, 5.473, 20.074], [8.701, 1.931, 19.934], [9.452, 5.451, 23.59], [1.395, 5.457, 23.629], [6.963, 3.709, 21.821], [4.663, 0.169, 19.531], [0.247, 0.202, 23.209], [0.82, 3.625, 19.375], [9.49, 3.701, 21.632], [1.396, 8.95, 23.629], [-0.048, 6.011, 13.182], [4.197, 5.463, 23.57], [9.61, 0.056, 19.504], [2.828, 8.956, 22.094], [1.81, 5.177, 18.326], [5.294, 5.475, 17.07], [3.025, 9.042, 19.961], [4.198, 1.962, 23.572], [6.038, -0.038, 17.942], [9.489, 7.203, 21.633], [4.238, 7.208, 21.612], [0.312, 8.751, 19.684], [5.649, 1.915, 19.819], [8.08, 5.459, 22.117], [1.669, 6.897, 15.089], [8.08, 1.959, 22.116], [0.248, 7.204, 23.211], [6.966, 7.211, 21.821], [5.488, 0.211, 23.204], [4.197, 8.96, 23.568], [1.772, 9.108, 18.155], [0.249, 3.702, 23.211], [1.709, 0.203, 21.811], [4.237, 3.706, 21.616], [3.527, 4.5, 17.593], [5.58, 8.769, 19.763], [5.141, 7.648, 17.511], [5.49, 3.71, 23.204], [5.286, 8.361, 14.756], [8.033, 7.06, 17.953], [6.637, 5.461, 23.634], [3.126, 2.081, 19.718], [1.712, 3.706, 21.814], [9.453, 8.959, 23.588], [9.307, 9.833, 16.093], [8.811, 1.338, 15.183], [1.399, 1.952, 23.628], [0.913, 0.52, 18.723], [5.49, 7.21, 23.201], [5.736, 3.491, 17.696], [3.505, 10.417, 17.876], [4.177, 7.261, 19.484], [8.744, 5.564, 16.676], [8.82, 0.419, 17.706], [2.829, 1.955, 22.097], [6.64, 1.962, 23.639], [6.962, 0.212, 21.822], [4.642, 3.566, 19.434], [6.637, 8.962, 23.634], [2.828, 5.458, 22.096], [4.898, 9.631, 16.418], [1.709, 7.206, 21.809], [8.08, 8.961, 22.115], [8.236, 8.98, 19.76], [2.91, 5.394, 20.007], [5.374, 5.608, 19.182], [4.236, 0.209, 21.615], [9.457, 1.953, 23.585], [9.488, 0.199, 21.63], [9.454, 7.251, 19.442], [9.368, 3.78, 19.478], [0.516, 0.044, 15.255], [-0.178, 5.833, 18.244], [7.158, 1.928, 16.956], [0.55, 2.426, 15.114], [3.37, 7.648, 14.68], [8.721, 0.512, 13.438], [8.676, 3.728, 17.568], [2.775, 8.812, 13.362], [-0.028, 8.667, 17.165], [7.305, 9.032, 16.397], [2.045, 9.958, 14.516], [1.436, 2.984, 17.004], [6.938, 5.163, 16.079], [8.504, 4.276, 13.54], [1.706, 2.131, 18.552], [10.296, 0.235, 12.496], [5.199, 0.886, 15.291], [6.856, 8.586, 18.316], [-0.124, 4.939, 15.523], [7.104, 8.177, 14.72]]}, "notes_on_the_results": {"known_limit": "Where our DFT code holds a lanthanide's 4f shell in the core, it uses pslibrary's PAW files with an added f projector. That projector was set by agreement with VASP, so a repeat in VASP isn't wholly independent. "}, "run_times": ["melt and quench of 2 cells with the learned potential PET-MAD, 64 runs (164 atoms): 2,640 to 5,559 s each on 4 vCPUs (AMD EPYC, Intel Xeon).", "r²SCAN relaxation in our DFT code, 128 runs (164 atoms): 117 to 1,167 s each on 16 vCPUs (AMD EPYC, Intel Xeon).", "HSE06 single point in our DFT code, 4 runs (164 atoms): 481 to 775 s each on 16 vCPUs (AMD EPYC, Intel Xeon)."]}